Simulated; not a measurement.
{"series": "ZnS with n Mg on cation sites, in a cell of 48 formula units, stress-free", "what_changes": "the number n", "about": "These values are gathered from the members' own records, and the series may have further members that aren't given here. A pair of members is compared in the methods that have both. The methods disagree on it if two put it in opposite orders, each by more than any stated margin, and it's otherwise too close to tell if one is within that margin. Signs are counted likewise. A percentage is null where the mean size is within the margin. Agreement between methods doesn't show that they're right.", "quantities": [{"quantity": "the rock salt phase's energy over the wurtzite phase's, in meV per formula unit", "methods_and_checks": ["DFT, from structures that the learned potential PET-MAD proposed. Each semilocal functional has its own relaxations, and any other method is a single point on those of r²SCAN+rVV10. Rock salt's cations are always quasi-random. The nearest checks against measurements follow, for r²SCAN+rVV10. The dopant's share past which rock salt is lower than wurtzite, against where it first appears in films: 33% off on 4 values (mark 25%). This missed our marks. It's 49% against 35 to 40% in AlScN, 37% against 58% in ZnMgO, and 19% against 30% in AlCrN."], "members": [{"member": "n = 0 (Zn48S48)", "note": "No value, as the rock salt phase distorted past our own limit of 0.40 Å rms."}, {"member": "n = 2 (Zn46Mg2S48)", "note": "No value, as the rock salt phase distorted past our own limit of 0.40 Å rms."}, {"member": "n = 4 (Zn44Mg4S48)", "note": "Its own record lists a doubt. In r²SCAN, the rock salt phase distorted past our own limit of 0.40 Å rms. In PBEsol, the rock salt phase distorted past our own limit of 0.40 Å rms.", "r²SCAN+rVV10": 494.7, "LDA": 476.9, "HSE06": 572.0}, {"member": "n = 8 (Zn40Mg8S48)", "note": "Its own record lists a doubt. In r²SCAN, the rock salt phase distorted past our own limit of 0.40 Å rms. In PBEsol, the rock salt phase distorted past our own limit of 0.40 Å rms. In LDA, the rock salt phase distorted past our own limit of 0.40 Å rms.", "r²SCAN+rVV10": 440.9, "HSE06": 517.6}, {"member": "n = 12 (Zn36Mg12S48)", "note": "Its own record lists a doubt. In r²SCAN, the rock salt phase distorted past our own limit of 0.40 Å rms.", "r²SCAN+rVV10": 388.1, "PBEsol": 364.8, "LDA": 366.9, "HSE06": 464.0}, {"member": "n = 16 (Zn32Mg16S48)", "r²SCAN+rVV10": 333.0, "r²SCAN": 392.7, "PBEsol": 310.9, "LDA": 308.7, "HSE06": 408.5}, {"member": "n = 20 (Zn28Mg20S48)", "r²SCAN+rVV10": 278.9, "r²SCAN": 338.0, "PBEsol": 255.6, "LDA": 251.4, "HSE06": 353.4}, {"member": "n = 24 (Zn24Mg24S48)", "r²SCAN+rVV10": 225.8, "r²SCAN": 284.1, "PBEsol": 201.0, "LDA": 194.6, "HSE06": 299.4}], "agreement": {"margin": 2.0, "all methods": {"on_each_member's_sign": {"agree": 6, "disagree": 0}, "on_each_pair's_order": {"agree": 15, "disagree": 0}}, "HSE06 against r²SCAN+rVV10": {"on_each_member's_sign": {"agree": 6, "disagree": 0}, "on_each_pair's_order": {"agree": 15, "disagree": 0}, "mean_difference": 75.6, "mean_absolute_difference_as_percent_of_the_mean_size": 21.0, "mean_absolute_difference_in_changes_between_members_as_percent_of_their_mean_size": 1.4}, "LDA against r²SCAN+rVV10": {"on_each_member's_sign": {"agree": 5, "disagree": 0}, "on_each_pair's_order": {"agree": 10, "disagree": 0}, "mean_difference": -24.4, "mean_absolute_difference_as_percent_of_the_mean_size": 7.1, "mean_absolute_difference_in_changes_between_members_as_percent_of_their_mean_size": 5.1}, "PBEsol against r²SCAN+rVV10": {"on_each_member's_sign": {"agree": 4, "disagree": 0}, "on_each_pair's_order": {"agree": 6, "disagree": 0}, "mean_difference": -23.4, "mean_absolute_difference_as_percent_of_the_mean_size": 7.6, "mean_absolute_difference_in_changes_between_members_as_percent_of_their_mean_size": 1.5}, "r²SCAN against r²SCAN+rVV10": {"on_each_member's_sign": {"agree": 3, "disagree": 0}, "on_each_pair's_order": {"agree": 3, "disagree": 0}, "mean_difference": 59.0, "mean_absolute_difference_as_percent_of_the_mean_size": 21.1, "mean_absolute_difference_in_changes_between_members_as_percent_of_their_mean_size": 1.3}}}, {"quantity": "the wurtzite phase's gap, in eV", "methods_and_checks": ["DFT, from structures that the learned potential PET-MAD proposed. Each semilocal functional has its own relaxations, and any other method is a single point on those of r²SCAN+rVV10. The gap counts a defect's level. The nearest checks against measurements follow. The HSE06 gap, against AlScN, AlBN, AlYN and ZnMgO films: 12% off on 13 values (mark 10%); the changes are 39% off; 7 of 8 go the right way. This missed our marks."], "members": [{"member": "n = 0 (Zn48S48)", "r²SCAN+rVV10": 2.78, "r²SCAN": 2.78, "PBEsol": 2.16, "LDA": 2.19, "HSE06": 3.5, "G₀W₀@r²SCAN": 3.9}, {"member": "n = 2 (Zn46Mg2S48)", "r²SCAN+rVV10": 2.82, "r²SCAN": 2.82, "PBEsol": 2.19, "LDA": 2.23, "HSE06": 3.53}, {"member": "n = 4 (Zn44Mg4S48)", "r²SCAN+rVV10": 2.87, "r²SCAN": 2.87, "PBEsol": 2.23, "LDA": 2.26, "HSE06": 3.57}, {"member": "n = 8 (Zn40Mg8S48)", "r²SCAN+rVV10": 2.95, "r²SCAN": 2.96, "PBEsol": 2.31, "LDA": 2.34, "HSE06": 3.64}, {"member": "n = 12 (Zn36Mg12S48)", "r²SCAN+rVV10": 3.05, "r²SCAN": 3.05, "PBEsol": 2.4, "LDA": 2.43, "HSE06": 3.72}, {"member": "n = 16 (Zn32Mg16S48)", "r²SCAN+rVV10": 3.14, "r²SCAN": 3.15, "PBEsol": 2.48, "LDA": 2.51, "HSE06": 3.8}, {"member": "n = 20 (Zn28Mg20S48)", "r²SCAN+rVV10": 3.23, "r²SCAN": 3.24, "PBEsol": 2.56, "LDA": 2.59, "HSE06": 3.87}, {"member": "n = 24 (Zn24Mg24S48)", "r²SCAN+rVV10": 3.34, "r²SCAN": 3.35, "PBEsol": 2.66, "LDA": 2.69, "HSE06": 3.96}], "agreement": {"margin": 0.03, "all methods": {"on_each_member's_sign": {"agree": 8, "disagree": 0}, "on_each_pair's_order": {"agree": 26, "disagree": 0, "too_close_to_tell": 2}}, "r²SCAN against r²SCAN+rVV10": {"on_each_member's_sign": {"agree": 8, "disagree": 0}, "on_each_pair's_order": {"agree": 28, "disagree": 0}, "mean_difference": 0.005, "mean_absolute_difference_as_percent_of_the_mean_size": 0.2, "mean_absolute_difference_in_changes_between_members_as_percent_of_their_mean_size": 2.3}, "PBEsol against r²SCAN+rVV10": {"on_each_member's_sign": {"agree": 8, "disagree": 0}, "on_each_pair's_order": {"agree": 27, "disagree": 0, "too_close_to_tell": 1}, "mean_difference": -0.649, "mean_absolute_difference_as_percent_of_the_mean_size": 21.5, "mean_absolute_difference_in_changes_between_members_as_percent_of_their_mean_size": 10.0}, "LDA against r²SCAN+rVV10": {"on_each_member's_sign": {"agree": 8, "disagree": 0}, "on_each_pair's_order": {"agree": 27, "disagree": 0, "too_close_to_tell": 1}, "mean_difference": -0.618, "mean_absolute_difference_as_percent_of_the_mean_size": 20.4, "mean_absolute_difference_in_changes_between_members_as_percent_of_their_mean_size": 10.8}, "HSE06 against r²SCAN+rVV10": {"on_each_member's_sign": {"agree": 8, "disagree": 0}, "on_each_pair's_order": {"agree": 27, "disagree": 0, "too_close_to_tell": 1}, "mean_difference": 0.676, "mean_absolute_difference_as_percent_of_the_mean_size": 22.4, "mean_absolute_difference_in_changes_between_members_as_percent_of_their_mean_size": 17.3}}}, {"quantity": "the barrier to uniform reversal by the layered hexagonal structure, in meV per formula unit", "methods_and_checks": ["DFT, from structures that the learned potential PET-MAD proposed. Each semilocal functional has its own relaxations, and any other method is a single point on those of r²SCAN+rVV10. A barrier is its top over the starting state, so it leaves out the larger climb from any lower structure on the way. Barriers have no measured values. The nearest checks against measurements follow, for r²SCAN+rVV10. The steepest slope of a uniform reversal's energy against its polarisation, in stress-free cells, against alloy films' coercive fields: 4.0 times as large on 9 values (mark 50%). This missed our marks. In clamped AlScN it's 6 times. Films switch by nuclei and moving walls. That slope's relative changes, against those of coercive fields: the changes are 39% off; 12 of 14 go the right way. This met our marks."], "members": [{"member": "n = 0 (Zn48S48)", "r²SCAN+rVV10": 349.7, "r²SCAN": 348.9, "PBEsol": 341.2, "LDA": 361.6, "HSE06": 335.1, "RPA@r²SCAN": 323.7}, {"member": "n = 2 (Zn46Mg2S48)", "r²SCAN+rVV10": 336.6, "r²SCAN": 335.1, "PBEsol": 327.1, "LDA": 346.6, "HSE06": 323.3}, {"member": "n = 4 (Zn44Mg4S48)", "r²SCAN+rVV10": 323.6, "r²SCAN": 323.3, "PBEsol": 313.0, "LDA": 331.4, "HSE06": 311.9}, {"member": "n = 8 (Zn40Mg8S48)", "r²SCAN+rVV10": 300.0, "r²SCAN": 302.2, "PBEsol": 286.7, "LDA": 303.0, "HSE06": 291.9}, {"member": "n = 12 (Zn36Mg12S48)", "r²SCAN+rVV10": 277.3, "r²SCAN": 281.7, "PBEsol": 261.5, "LDA": 275.7, "HSE06": 272.2}, {"member": "n = 16 (Zn32Mg16S48)", "r²SCAN+rVV10": 253.4, "r²SCAN": 259.8, "PBEsol": 235.3, "LDA": 247.6, "HSE06": 251.0}, {"member": "n = 20 (Zn28Mg20S48)", "r²SCAN+rVV10": 228.7, "r²SCAN": 236.6, "PBEsol": 208.5, "LDA": 218.9, "HSE06": 228.7}, {"member": "n = 24 (Zn24Mg24S48)", "r²SCAN+rVV10": 202.6, "r²SCAN": 211.8, "PBEsol": 180.2, "LDA": 188.7, "HSE06": 205.1}], "agreement": {"margin": 2.0, "all methods": {"on_each_member's_sign": {"agree": 8, "disagree": 0}, "on_each_pair's_order": {"agree": 28, "disagree": 0}}, "r²SCAN against r²SCAN+rVV10": {"on_each_member's_sign": {"agree": 8, "disagree": 0}, "on_each_pair's_order": {"agree": 28, "disagree": 0}, "mean_difference": 3.44, "mean_absolute_difference_as_percent_of_the_mean_size": 1.4, "mean_absolute_difference_in_changes_between_members_as_percent_of_their_mean_size": 7.8}, "PBEsol against r²SCAN+rVV10": {"on_each_member's_sign": {"agree": 8, "disagree": 0}, "on_each_pair's_order": {"agree": 28, "disagree": 0}, "mean_difference": -14.8, "mean_absolute_difference_as_percent_of_the_mean_size": 5.2, "mean_absolute_difference_in_changes_between_members_as_percent_of_their_mean_size": 9.8}, "LDA against r²SCAN+rVV10": {"on_each_member's_sign": {"agree": 8, "disagree": 0}, "on_each_pair's_order": {"agree": 28, "disagree": 0}, "mean_difference": 0.2, "mean_absolute_difference_as_percent_of_the_mean_size": 2.8, "mean_absolute_difference_in_changes_between_members_as_percent_of_their_mean_size": 18.0}, "HSE06 against r²SCAN+rVV10": {"on_each_member's_sign": {"agree": 8, "disagree": 0}, "on_each_pair's_order": {"agree": 28, "disagree": 0}, "mean_difference": -6.59, "mean_absolute_difference_as_percent_of_the_mean_size": 2.5, "mean_absolute_difference_in_changes_between_members_as_percent_of_their_mean_size": 12.0}}}, {"quantity": "the barrier on the lowest free path found, in meV per formula unit", "methods_and_checks": ["DFT, from structures that the learned potential PET-MAD proposed. Each semilocal functional has its own relaxations, and any other method is a single point on those of r²SCAN+rVV10. A barrier is its top over the starting state, so it leaves out the larger climb from any lower structure on the way. On a free path the rows of atoms needn't reverse in step, so its barrier depends on the cell's size. The main method is r²SCAN+rVV10. The other methods have only the saddle that is highest in the main one. Barriers have no measured values. The nearest checks against measurements follow, for r²SCAN+rVV10. The steepest slope of a uniform reversal's energy against its polarisation, in stress-free cells, against alloy films' coercive fields: 4.0 times as large on 9 values (mark 50%). This missed our marks. In clamped AlScN it's 6 times. Films switch by nuclei and moving walls. That slope's relative changes, against those of coercive fields: the changes are 39% off; 12 of 14 go the right way. This met our marks."], "members": [{"member": "n = 0 (Zn48S48)", "r²SCAN+rVV10": 87.8, "r²SCAN": 80.9, "PBEsol": 80.9, "LDA": 90.1, "HSE06": 73.7}, {"member": "n = 2 (Zn46Mg2S48)", "r²SCAN+rVV10": 84.1, "r²SCAN": 77.3, "PBEsol": 77.0, "LDA": 86.0, "HSE06": 70.2}, {"member": "n = 4 (Zn44Mg4S48)", "r²SCAN+rVV10": 82.9, "r²SCAN": 76.4, "PBEsol": 76.1, "LDA": 84.7, "HSE06": 69.8}, {"member": "n = 8 (Zn40Mg8S48)", "r²SCAN+rVV10": 78.9, "r²SCAN": 72.8, "PBEsol": 72.3, "LDA": 80.2, "HSE06": 66.9}, {"member": "n = 12 (Zn36Mg12S48)", "r²SCAN+rVV10": 76.3, "r²SCAN": 70.5, "PBEsol": 69.7, "LDA": 76.9, "HSE06": 65.0}, {"member": "n = 16 (Zn32Mg16S48)", "r²SCAN+rVV10": 73.8, "r²SCAN": 68.1, "PBEsol": 67.5, "LDA": 74.7, "HSE06": 62.9}, {"member": "n = 20 (Zn28Mg20S48)", "r²SCAN+rVV10": 70.4, "r²SCAN": 64.8, "PBEsol": 64.5, "LDA": 71.4, "HSE06": 60.0}, {"member": "n = 24 (Zn24Mg24S48)", "r²SCAN+rVV10": 67.9, "r²SCAN": 63.3, "PBEsol": 62.0, "LDA": 67.9, "HSE06": 59.0}], "agreement": {"margin": 2.0, "all methods": {"on_each_member's_sign": {"agree": 8, "disagree": 0}, "on_each_pair's_order": {"agree": 25, "disagree": 0, "too_close_to_tell": 3}}, "r²SCAN against r²SCAN+rVV10": {"on_each_member's_sign": {"agree": 8, "disagree": 0}, "on_each_pair's_order": {"agree": 26, "disagree": 0, "too_close_to_tell": 2}, "mean_difference": -6.0, "mean_absolute_difference_as_percent_of_the_mean_size": 7.7, "mean_absolute_difference_in_changes_between_members_as_percent_of_their_mean_size": 10.4}, "PBEsol against r²SCAN+rVV10": {"on_each_member's_sign": {"agree": 8, "disagree": 0}, "on_each_pair's_order": {"agree": 27, "disagree": 0, "too_close_to_tell": 1}, "mean_difference": -6.51, "mean_absolute_difference_as_percent_of_the_mean_size": 8.4, "mean_absolute_difference_in_changes_between_members_as_percent_of_their_mean_size": 6.3}, "LDA against r²SCAN+rVV10": {"on_each_member's_sign": {"agree": 8, "disagree": 0}, "on_each_pair's_order": {"agree": 27, "disagree": 0, "too_close_to_tell": 1}, "mean_difference": 1.23, "mean_absolute_difference_as_percent_of_the_mean_size": 1.6, "mean_absolute_difference_in_changes_between_members_as_percent_of_their_mean_size": 10.8}, "HSE06 against r²SCAN+rVV10": {"on_each_member's_sign": {"agree": 8, "disagree": 0}, "on_each_pair's_order": {"agree": 25, "disagree": 0, "too_close_to_tell": 3}, "mean_difference": -11.8, "mean_absolute_difference_as_percent_of_the_mean_size": 15.2, "mean_absolute_difference_in_changes_between_members_as_percent_of_their_mean_size": 25.7}}}, {"quantity": "the polarisation that reverses by the layered hexagonal structure, in μC/cm²", "methods_and_checks": ["DFT, from structures that the learned potential PET-MAD proposed. Each semilocal functional has its own relaxations, and any other method is a single point on those of r²SCAN+rVV10. The nearest checks against measurements follow, for r²SCAN+rVV10. The polarisation, against the remanent one of AlScN, AlBN, AlYN, AlGdN, GaScN and ZnMgO films: 7% off on 15 values (mark 10%); the changes are 37% off; 6 of 6 go the right way. This met our marks."], "members": [{"member": "n = 0 (Zn48S48)", "r²SCAN+rVV10": 64.2, "r²SCAN": 63.5, "PBEsol": 64.4, "LDA": 66.1}, {"member": "n = 2 (Zn46Mg2S48)", "r²SCAN+rVV10": 63.8, "r²SCAN": 63.2, "PBEsol": 64.0, "LDA": 65.7}, {"member": "n = 4 (Zn44Mg4S48)", "r²SCAN+rVV10": 63.4, "r²SCAN": 62.8, "PBEsol": 63.6, "LDA": 65.2}, {"member": "n = 8 (Zn40Mg8S48)", "r²SCAN+rVV10": 62.6, "r²SCAN": 62.0, "PBEsol": 62.8, "LDA": 64.4}, {"member": "n = 12 (Zn36Mg12S48)", "r²SCAN+rVV10": 61.8, "r²SCAN": 61.3, "PBEsol": 61.9, "LDA": 63.5}, {"member": "n = 16 (Zn32Mg16S48)", "r²SCAN+rVV10": 61.1, "r²SCAN": 60.6, "PBEsol": 61.2, "LDA": 62.7}, {"member": "n = 20 (Zn28Mg20S48)", "r²SCAN+rVV10": 60.4, "r²SCAN": 59.9, "PBEsol": 60.4, "LDA": 61.9}, {"member": "n = 24 (Zn24Mg24S48)", "r²SCAN+rVV10": 59.5, "r²SCAN": 59.1, "PBEsol": 59.5, "LDA": 60.9}], "agreement": {"margin": 0.3, "all methods": {"on_each_member's_sign": {"agree": 8, "disagree": 0}, "on_each_pair's_order": {"agree": 27, "disagree": 0, "too_close_to_tell": 1}}, "r²SCAN against r²SCAN+rVV10": {"on_each_member's_sign": {"agree": 8, "disagree": 0}, "on_each_pair's_order": {"agree": 27, "disagree": 0, "too_close_to_tell": 1}, "mean_difference": -0.55, "mean_absolute_difference_as_percent_of_the_mean_size": 0.9, "mean_absolute_difference_in_changes_between_members_as_percent_of_their_mean_size": 5.2}, "PBEsol against r²SCAN+rVV10": {"on_each_member's_sign": {"agree": 8, "disagree": 0}, "on_each_pair's_order": {"agree": 28, "disagree": 0}, "mean_difference": 0.125, "mean_absolute_difference_as_percent_of_the_mean_size": 0.2, "mean_absolute_difference_in_changes_between_members_as_percent_of_their_mean_size": 4.9}, "LDA against r²SCAN+rVV10": {"on_each_member's_sign": {"agree": 8, "disagree": 0}, "on_each_pair's_order": {"agree": 28, "disagree": 0}, "mean_difference": 1.7, "mean_absolute_difference_as_percent_of_the_mean_size": 2.7, "mean_absolute_difference_in_changes_between_members_as_percent_of_their_mean_size": 10.8}}}]}